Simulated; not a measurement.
{"formula": "TlThF5", "space_group": "P2_1/c", "property": "elastic stiffness", "method": {"name": "r²SCAN, from the stresses under strains of about 1% with the atoms relaxed, at 0 K", "program": "dft", "known_error": "In our tests of r²SCAN on semiconductors and insulators without moments, the bulk modulus was typically 6% from the measured one (167 crystals), and the shear modulus 4%, mostly too high (57)."}, "notes": ["The constants are the independent ones, in Voigt's notation, with x along a and y in the plane of a and b.", "The first three moduli are a polycrystal's, as Hill's means of Reuss's and Voigt's bounds, and they give the sound speeds and the Debye temperature. The hydrostatic bulk modulus is a single crystal's, in the limit of zero pressure. The minimum conductivity is Cahill's estimate of what vibrations alone would carry in the same solid fully disordered, at high temperature, and isn't the crystal's.", "An elastically stable crystal can still have unstable vibrations.", "The values leave out spin–orbit coupling.", "The remaining notes are on the crystal's structure and ground state.", "Without spin–orbit coupling, the gap in r²SCAN of a halide of Tl or Pb is typically about 10% too narrow.", "With spin–orbit coupling a gap in r²SCAN is usually too narrow, so it needn't be nearer the real one than the gap without."], "caution": "Some of these results are doubtful; see the notes after them.", "structure": {"cell": {"a": 8.086, "b": 7.209, "c": 8.951, "beta": 117.8}, "sites": [["Tl", "4e", 0.0781, 0.1306, 0.3475], ["Th", "4e", 0.415, 0.6556, 0.6379], ["F", "4e", 0.1048, 0.683, 0.5025], ["F", "4e", 0.328, 0.1393, 0.2136], ["F", "4e", 0.3349, 0.0786, 0.9271], ["F", "4e", 0.342, 0.5211, 0.1413], ["F", "4e", 0.364, 0.7037, 0.8751]], "relaxed_in": "r²SCAN", "starting_structure": "a calculated one from the Materials Project"}, "values": {"bulk_modulus_GPa": 44.0, "shear_modulus_GPa": 19.1, "young_modulus_GPa": 50.1, "poisson_ratio": 0.31, "elastically_stable": true, "elastic_constants_GPa": {"C11": 40.4, "C12": 24.1, "C13": 42.8, "C22": 93.3, "C23": 52.7, "C33": 119, "C44": 24.7, "C55": 31.3, "C66": 12.1, "C15": -12.1, "C25": -4.6, "C35": -22.2, "C46": -7.6}, "density_g_per_cm3": 7.65, "hydrostatic_bulk_modulus_GPa": 33.4, "bulk_modulus_bounds_GPa": [33.4, 54.6], "shear_modulus_bounds_GPa": [15.8, 22.5], "universal_anisotropy_index": 2.8, "bulk_over_shear_modulus": 2.3, "young_moduli_along_x_y_z_GPa": [23.8, 67.5, 60.2], "linear_compressibilities_along_x_y_z_per_TPa": [26.1, 5.31, -1.52], "longitudinal_sound_speed_km_per_s": 3.01, "transverse_sound_speed_km_per_s": 1.58, "mean_sound_speed_km_per_s": 1.77, "debye_temperature_K": 207, "minimum_lattice_thermal_conductivity_W_per_m_K": 0.53}, "ground_state": {"method": "r²SCAN", "program": "dft", "energy_above_hull_meV_per_atom": 0, "magnetic_order": "none"}, "notes_on_the_results": {"notes": ["The crystal is so anisotropic that its polycrystal's moduli are only a rough guide."]}, "run_times": {"this_property": ["r²SCAN relaxation in a fixed cell for the elastic constants, 9 runs (28 atoms, 40 k-points): from 16 s (1 step) to 33 s (5 steps) on 16 vCPUs (AMD EPYC), summing to 4.1 min."]}}